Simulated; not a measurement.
{"formula": "Nb3Al2C", "space_group": "P4_132", "property": "dilute substitutional solute", "of": {"solute": "Pd"}, "method": {"name": "r²SCAN supercell, relaxed in a fixed cell and corrected for its strain", "program": "dft", "known_error": "In pure non-magnetic metals, plain r²SCAN missed 22 measured heats of solution by 0.13 eV on average and up to 0.5, 32 changes of volume by 0.6 Å³ and up to 3.8, with transition metals' the worst, and 18 bindings with a vacancy by 0.07 eV and up to 0.2, and all three heats at saturation were 0.3 to 0.7 eV too high; no compound was checked."}, "notes": ["One atom of Pd took the place of one of Al or Nb or C in a supercell of 48 atoms that repeats every 10.0 Å, and the atoms were relaxed in the fixed cell. Each of three unlike sites was calculated."], "values": {"replaces": "Al", "heat_of_solution_from_its_element_eV": -1.14, "chemical_potential_of_the_replaced_atom_for_that_heat_from_its_element_eV": -0.69, "heat_of_solution_at_saturation_eV": 0.27, "change_of_volume_Å3_per_solute_atom": 0.1}, "structure": {"cell": {"a": 7.095}, "sites": [["Nb", "12d", 0.125, 0.2056, 0.4556], ["Al", "8c", 0.0708, 0.0708, 0.0708], ["C", "4a", 0.375, 0.375, 0.375]], "relaxed_in": "r²SCAN", "starting_structure": "a calculated one from the Materials Project"}, "ground_state": {"method": "r²SCAN", "program": "dft", "energy_above_hull_meV_per_atom": 0, "magnetic_order": "none"}, "notes_on_the_results": {"notes": ["Its heat of solution on Al is −1.14 eV, counted from fcc Pd (space group Fm-3m, ferromagnetic in r²SCAN, unlike the real metal; the moments lower that metal by about 10 meV per Pd atom), so dissolving it gives off heat. That is for the growth of the host that favours the solute most, with a chemical potential, counted from the element at 0 K, of −0.69 eV for Al, in equilibrium with solid Nb₂Al from the Materials Project and solid Nb₂C from the Materials Project. The heat would be 1.12 eV on Nb and 3.34 eV on C, in the growth that favours each. So those differences needn't be site preferences. The Pd prefers the site of Al to that of Nb by 2.54 eV where the host is grown poorest in Al, the site of Al to that of Nb by 2.06 eV where it is poorest in Nb, and the site of Al to that of Nb by 2.34 eV where it is poorest in C. At saturation the heat on Al is 0.27 eV, with chemical potentials, counted from the elements at 0 K, of −1.41 eV for Pd and −0.69 eV for Al, in equilibrium with solid Nb₂PdAl₃ from OQMD and solid Nb₂C from the Materials Project. That heat depends on how stable solid Nb₂PdAl₃ really is, for which only a predicted structure was used. The higher the heat at saturation, the less dissolves.", "With the Pd on Al, relaxing moves the nearest atoms: 3 Al by 0.10 Å inwards; 9 Nb by 0.02 Å outwards. The Pd stays on the site, and as nearest neighbours has 3 Al at 2.53 Å and 9 Nb at 2.95 to 3.06 Å. By the cell's stress and the host's bulk modulus, each atom of Pd would hardly change the crystal's volume, by 0.1 Å³. The Pd has next to no moment.", "On Nb the Pd would change the volume by −2.5 Å³, and has 2 C at 2.20 Å. On C it would change the volume by +22.5 Å³, and has 6 Nb at 2.48 Å.", "No site between the atoms was calculated. Each cell was relaxed again after the Pd had been pushed 0.3 Å off its place, so that no symmetry could hold it. That gained no more than 0.02 eV. A lower form may still have been missed. Zero-point motion and the entropy of vibrations are left out."]}, "run_times": {"this_property": ["Choice of a supercell: 2 s on 16 vCPUs (Intel Xeon).", "r²SCAN single point, 9 runs: from 13 s (24 atoms, 432 k-points) to 94 s (48 atoms, 6×6×6 k-mesh) on 16 vCPUs (AMD EPYC), summing to 6.2 min.", "r²SCAN relaxation in a fixed cell, 9 runs (48 atoms, 3×3×3 k-mesh): from 15 s (4 steps) to 55 s (8 steps) on 16 vCPUs (AMD EPYC), summing to 4.3 min.", "Together these used 2.8 vCPU-hours.", "Its runs, timed or not, include those on the perfect crystal, but not any shared ones behind its elements' energies and its competing phases."]}}